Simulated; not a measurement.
{"series": "Interstitial H in the middle of the oxide, for amorphous SiO₂ between electrodes, by the electrode", "what_changes": "the electrode", "about": "These values are gathered from the members' own records, and the series may have further members that aren't given here. A pair of members is compared in the methods that have both. The methods disagree on it if two put it in opposite orders, each by more than any stated margin, and it's otherwise too close to tell if one is within that margin. Signs are counted likewise. A percentage is null where the mean size is within the margin. Agreement between methods doesn't show that they're right.", "quantities": [{"quantity": "the formation energy at the electrode's Fermi level, with atoms from their elements, in eV", "methods_and_checks": ["Plane-wave PAW DFT, with waves that fade out about a cutoff of 510 eV and end at 561, a shifted 2×2×1 k-mesh and 0.2 eV of Gaussian smearing, extrapolated to none. The meta-GGA r²SCAN relaxed all the atoms, and so did the screened hybrid HSE06 for a defect that was put over 3.5 Å into the oxide. The other values, with the meta-GGA LAK's and the GGA PBEsol's, are single points on r²SCAN's structures. Each functional's last run had a search for lower electronic states, and a free spin unless a note says otherwise. A hybrid gives the oxide the widest gap of these, and is the least suited to the metal. Against 10 measured barriers for electrons, in stacks with stoichiometric interfaces, HSE06 was 1.34 eV off on average (42% of their size), mostly too low. That failed our check, as it did no better between like cases than predicting no change. Against 8 measured barriers for electrons, in stacks with oxidised interfaces, HSE06 was 0.80 eV off on average (25% of their size), mostly too low. That failed our check, as it did no better between like cases than predicting no change. A defect's shift of the barrier had the measured sign in 9 of 9 cases in HSE06, as a median over sites, though 7 of those medians were under 0.1 eV. No formation energy or size of a shift was checked. The members also differ in their sites' own bonding. Each stack has its own density, of 6 to 11 × 10¹³ defects per cm², and no energy is corrected to a lone defect."], "members": [{"member": "Mo(110) with 1.8 more O per nm², 7.1 Å from the electrode's outer plane at interface 1, in the amorphous SiO₂", "note": "Its charge state is 0 in HSE06, LAK and r²SCAN. In r²SCAN the bonding also changed over 5 Å from the defect (Mo7–O154 and Mo11–O122), which is particular to this model, and the bands' shifts include that dipole. In HSE06 charge +1 is only 0.05 eV higher, and may well be the lower for a lone defect. In r²SCAN charge +1 is only 0.15 eV higher, and may well be the lower for a lone defect. ", "HSE06": 1.09, "LAK": 0.82, "r²SCAN": 1.01}, {"member": "Pt(111), 10.4 Å from the electrode's outer plane at interface 1, in the amorphous SiO₂", "note": "Its charge state is +1 in HSE06, LAK and r²SCAN. By a continuum model that is good to about a factor of two, with a charge of +1 its periodic copies raise the formation energy by roughly 0.4 eV, against a lone defect's between the same electrodes. With a free spin HSE06 makes a false magnet of this electrode (0.54 μB on its average atom), which its values here include. With a free spin LAK makes a false magnet of this electrode (0.50 μB on its average atom), which its values here include. In HSE06 the spins of far atoms differ from the clean stack's, which adds noise to that energy. ", "HSE06": 1.17, "LAK": 1.42, "r²SCAN": 1.31}, {"member": "Ru(0001) with 1.1 more O per nm², 9.7 Å from the electrode's outer plane at interface 1, in the amorphous SiO₂", "note": "Its charge state is +1 in HSE06, LAK and r²SCAN. By a continuum model that is good to about a factor of two, with a charge of +1 its periodic copies raise the formation energy by roughly 0.5 eV, against a lone defect's between the same electrodes. With a free spin HSE06 makes a false magnet of this electrode (0.32 μB on its average atom), which its values here include. In HSE06 the spins of far atoms differ from the clean stack's, which adds noise to that energy.", "HSE06": 1.75, "LAK": 1.82, "r²SCAN": 1.81}, {"member": "TaN(001) with 4.0 more O per nm², 8.2 Å from the electrode's outer plane at interface 1, in the amorphous SiO₂", "note": "In HSE06 and r²SCAN the bonding also changed over 5 Å from the defect (Ta123–O134, N89–Ta123, N111–Ta123 and O134–Si271), which is particular to this model, and the bands' shifts include that dipole. Atoms there moved by up to 1.6 Å, so in another cell the energy could differ by half an eV or more.", "HSE06": -1.47, "LAK": -2.37, "r²SCAN": -1.85}, {"member": "TiN(001) with 1.7 more O per nm², 8.0 Å from the electrode's outer plane at interface 1, in the amorphous SiO₂", "note": "Its charge state is −1 in HSE06, LAK and r²SCAN. By a continuum model that is good to about a factor of two, with a charge of −1 its periodic copies raise the formation energy by roughly 0.3 eV, against a lone defect's between the same electrodes.", "HSE06": 1.71, "LAK": 1.44, "r²SCAN": 1.66}], "agreement": {"margin": 0.05, "all methods": {"on_each_member's_sign": {"agree": 5, "disagree": 0}, "on_each_pair's_order": {"agree": 8, "disagree": 0, "too_close_to_tell": 2}}, "LAK against HSE06": {"on_each_member's_sign": {"agree": 5, "disagree": 0}, "on_each_pair's_order": {"agree": 8, "disagree": 0, "too_close_to_tell": 2}, "mean_difference": -0.224, "mean_absolute_difference_as_percent_of_the_mean_size": 24.5, "mean_absolute_difference_in_changes_between_members_as_percent_of_their_mean_size": 37.4}, "r²SCAN against HSE06": {"on_each_member's_sign": {"agree": 5, "disagree": 0}, "on_each_pair's_order": {"agree": 9, "disagree": 0, "too_close_to_tell": 1}, "mean_difference": -0.062, "mean_absolute_difference_as_percent_of_the_mean_size": 9.9, "mean_absolute_difference_in_changes_between_members_as_percent_of_their_mean_size": 16.7}}}]}